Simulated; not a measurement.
{"formula": "TiSbS3", "space_group": "Pnma", "property": "Mössbauer parameters", "of": {"nucleus": "121Sb"}, "method": {"name": "r²SCAN+rVV10", "program": "dft", "known_error": "In our tests its isomer shifts missed 16 measured ones by 0.5 mm/s on average, and its quadrupole couplings missed 83 measured ones of various elements, three of them Sb's, by 10% in the median."}, "notes": ["The parameters are for atoms at rest. Velocities are for the γ ray of 37.13 keV. The coupling is eQVzz, for the ground level's tabulated quadrupole moment Q of −543 mb (Stone, IAEA, INDC(NDS)-0833, 2021).", "The hyperfine field rests on the calculated magnetic order, leaves out its orbital and dipolar parts, and isn't given as a value. At Sb in Pd₂MnSb it was 15% too large (Phys. Rev. C 13, OSTI 7362589).", "The isomer shift is against InSb, from the density at the nucleus by a straight line that is fitted to the measured shifts of 16 sites. In our tests that line put InSb itself at +0.47 mm/s, and not at zero. How well it ranks similar crystals hasn't been tested.", "Spin–orbit coupling is left out, which can move the gradients at and beside Sb. In our tests it moved some heavy elements' by next to nothing, and Bi's in Bi₂Se₃ by over half.", "The gradients are those of the magnetic state, whose order, uneven filling of the orbitals or slight distortion can give a site a gradient or an asymmetry that the structure's symmetry forbids.", "The remaining notes are on the crystal's structure and ground state.", "Without a U, r²SCAN+rVV10 can turn an insulating sulfide or selenide with moments into a metal, as r²SCAN did GaV₄S₈ in our tests, though most such metals had no gap in HSE06 either.", "r²SCAN+rVV10 can give a metal moments that are too large, or that the real one lacks, and can choose the wrong order."], "caution": "The crystal's structure or ground state is in some doubt; see the notes after the results.", "values": {"sites": {"Sb": {"isomer_shift_mm_per_s": -5.37, "quadrupole_coupling_mm_per_s": 9.82, "Vzz_1e21_V_per_m2": -22.4, "asymmetry": 0.25, "Vzz_axis": "at 57° to its shortest bond (to S)", "contact_hyperfine_field_T": null}}}, "structure": {"cell": {"a": 8.717, "b": 3.618, "c": 13.454}, "sites": [["Ti", "4c", 0.1349, 0.25, 0.0412], ["Sb", "4c", 0.0299, 0.25, 0.6545], ["S", "4c", 0.0112, 0.25, 0.8835], ["S", "4c", 0.1727, 0.25, 0.4905], ["S", "4c", 0.286, 0.25, 0.2049]], "relaxed_in": "r²SCAN+rVV10", "starting_structure": "a calculated one from the Alexandria database"}, "ground_state": {"method": "r²SCAN+rVV10", "program": "dft", "energy_above_hull_meV_per_atom": 33, "magnetic_order": "ferromagnetic", "kind_of_order_is_decided_in_this_method": false}, "notes_on_the_results": {"notes": ["At Sb the calculation gives a contact hyperfine field of −5.4 T, counted as positive along the crystal's net spin moment.", "By Löwdin's projections, Sb's valence shell holds 1.84 s and 2.39 p electrons, of which the p orbital along the axis of Vzz holds 0.93 electrons, and the two across it 0.73 each on average. These counts move charge from anions to cations, so they compare only between sites with like neighbours, and to about 0.03 electron. In our tests such counts followed large changes of a gradient, but not always those of about 10%. In a few test crystals an s electron was worth about −19 mm/s of shift, and a p electron +1.", "The remaining notes are on the crystal's structure and ground state.", "The magnetic order is undecided, since the lowest states are too close to rank with confidence."]}, "run_times": {"this_property": ["r²SCAN+rVV10 single point with electric field gradients, 2 runs (20 atoms, spin-polarised): 61 s (216 k-points) and 1.7 min (432 k-points) on 16 vCPUs (AMD EPYC).", "r²SCAN+rVV10 single point (20 atoms, 224 k-points, spin-polarised): 66 s on 16 vCPUs (AMD EPYC).", "Together these used 62 vCPU-minutes."]}}